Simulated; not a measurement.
{"formula": "SrYbH2Cl2", "space_group": "P4mm", "property": "spin–orbit splittings at the band edges", "method": {"name": "r²SCAN with spin–orbit coupling", "program": "dft", "known_error": "In our tests on 11 semiconductors with no atom heavier than tellurium, r²SCAN's split-off energies were typically 5% under the measured ones (in Carrier and Wei, arXiv:cond-mat/0403409), while its gaps are usually too narrow, and its spin splittings have had only one test against measurement (Sakano et al., arXiv:1205.3005)."}, "notes": ["The bands, and so the gap, were made self-consistent with spin–orbit coupling, with no atom moved.", "Coordinates of k are in the reciprocal axes of the conventional cell.", "The remaining notes are on the crystal's structure and ground state.", "r²SCAN binds trivalent Yb too weakly, by about 0.6 eV for each Yb atom beyond its usual error, and divalent YbCl₂ by 0.4, in our tests against measurement.", "r²SCAN puts ytterbium's filled 4f states too high, so the real gap may be much wider than r²SCAN's.", "The ground state's two gaps alone don't show whether spin–orbit coupling has inverted the bands.", "With spin–orbit coupling a gap in r²SCAN is usually too narrow, unless the bands are inverted, so it needn't be nearer the real one than the gap without."], "caution": "Some of these results are doubtful; see the notes after them.", "structure": {"cell": {"a": 3.939, "c": 6.896}, "sites": [["Sr", "1a", 0, 0, 0], ["Yb", "1b", 0.5, 0.5, 0.3983], ["H", "2c", 0.5, 0, 0.212], ["Cl", "1a", 0, 0, 0.5436], ["Cl", "1b", 0.5, 0.5, 0.8376]], "relaxed_in": "r²SCAN", "starting_structure": "a calculated one from the Open Quantum Materials Database"}, "values": {"r²SCAN_gap_without_the_coupling_eV": 0.53, "r²SCAN_gap_with_the_coupling_eV": 0.13, "valence_top_at": "near k = (0.28, 0, 0.47)", "conduction_bottom_at": "near k = (0.01, 0, 0.49)", "valence_spin_splitting_meV": 18, "conduction_spin_splitting_meV": 7, "conduction_spin_splitting_coefficient_α_eV_Å": 0.17}, "ground_state": {"method": "r²SCAN", "program": "dft", "energy_above_hull_meV_per_atom": 44, "magnetic_order": "none"}, "notes_on_the_results": {"notes": ["r²SCAN's gap with the coupling, 0.13 eV, is well under HSE06's, 2.64, which can make the spin splittings many times too large.", "Without the coupling, neither edge is a threefold level that lies clear of the other bands, so no split-off energy is given.", "Spins at the valence edge: the band's two branches lie 18 meV apart. The edge is a valley away from the k-points at which time reversal makes them meet, so it has no linear coefficient.", "Spins at the conduction edge: the band's two branches lie 7.4 meV apart. The edge lies 0.023 Å⁻¹ from Z, where time reversal makes them meet, and under 1 meV lower than the band there. Near Z they part by 2αk, with a linear coefficient α of 0.17 eV Å across [0 0 1] and next to nothing along it. The spins circle round the point at right angles to k, in Rashba's pattern. Their component along any one axis makes up at most 50% of their squared length, with each direction of k weighted by its splitting squared. Rashba's pattern makes up 100% of the spins' squared length, with the same weights."]}, "run_times": {"this_property": ["r²SCAN+SOC single point with band energies (6 atoms, 128 k-points, with a search for the band edges over many further k-points): 10 s on 16 vCPUs (Intel Xeon)."]}}